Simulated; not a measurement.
{"formula": "BiSc2TaO8", "space_group": "Cmmm", "property": "refractive index and optical absorption", "method": {"name": "r²SCAN by independent particles, moved to HSE06's gap, without excitons, local fields, phonons or spin–orbit coupling", "program": "dft", "known_error": "In our tests on 54 crystals with direct gaps over 1.2 eV, it missed the refractive index measured below the gap by 3% on average, while Abbe numbers were about a quarter too high, and absorption near the edge was often only half the measured."}, "notes": ["The onsets share the error of HSE06's gap. In our tests on 150 semiconductors to which it gave 1 to 4 eV, HSE06 missed the measured gap by 0.3 eV on average, and was up to about 1 eV too narrow in ionic ones."], "caution": "Some of these results are doubtful; see the notes after them.", "values": {"refractive_index_at_long_wavelengths": 2.19, "electronic_permittivity": 4.81, "refractive_index_at_589_nm": 2.32, "refractive_index_at_589_nm_by_polarisation": {"along a": 2.44, "along b": 2.11, "along c": 2.39}, "birefringence_at_long_wavelengths": 0.254, "birefringence_at_589_nm": 0.328, "abbe_number": null, "onset_of_direct_absorption_at_1_per_μm_eV": 2.53, "onset_above_band_gap_eV": 0.62, "onset_of_direct_absorption_at_10_per_μm_eV": 3.24, "direct_absorption_at_589_nm_per_μm": 0.053, "efficiency_of_an_ideal_solar_cell_0.5_μm_thick_by_direct_absorption_percent": 9.9}, "structure": {"cell": {"a": 6.67, "b": 6.898, "c": 6.452}, "sites": [["Bi", "2a", 0, 0, 0], ["Sc", "4l", 0, 0.5, 0.2584], ["Ta", "2d", 0, 0, 0.5], ["O", "4g", 0.3051, 0, 0], ["O", "4h", 0.2951, 0, 0.5], ["O", "8n", 0, 0.1911, 0.2641]], "relaxed_in": "r²SCAN", "starting_structure": "a calculated one from the Alexandria database"}, "ground_state": {"method": "r²SCAN", "program": "dft", "energy_above_hull_meV_per_atom": 59, "magnetic_order": "none"}, "notes_on_the_results": {"notes": ["Every transition is moved up by 0.99 eV, which makes the least direct gap 1.90 eV, as in HSE06. That is also its band gap.", "The transition across r²SCAN's least direct gap, at Γ, is forbidden or nearly so: its Kane energy 2|p|²/m is under 0.01 eV. The first transition at that point whose mean Kane energy is 1 eV or more lies 2.44 eV higher.", "Direct absorption that is under 1 per μm, but can still matter in a thick piece, begins at the least direct gap of 1.90 eV.", "Some polarisation reaches 1 per μm at 2.50 eV, and at 2.79 eV all of them do, a spread of 0.30 eV. By axis, it is first reached at 2.51 eV along a, 2.50 eV along b and 2.79 eV along c.", "Up to 9 eV, the mean ε₂, smoothed by 0.1 eV, has peaks of 2.7 at 4.9 eV and 6.9 at 6.7 eV.", "Light of 589 nm lies above the direct gap, so the index there is the real part of a complex one, which we haven't tested and which can change fast with the wavelength. The mean index rises by 0.1830 from 656 to 486 nm, for an Abbe number of 7.2, which doesn't count, since the crystal absorbs at or near those wavelengths.", "Sunlight (AM1.5G) offers 16.9 mA/cm² above the band gap of 1.90 eV, of which a film 500 nm thick on a mirror, with no reflection at its front, absorbs 6.8. With only the radiative loss of a perfect absorber with that gap, a film's efficiency would be 9.9%. That is as uncertain as the absorption near the edge.", "The shift exceeds the gap that it corrects, so the strength of the absorption near the edge is uncertain. If p, d or f levels of Bi form a band edge, spin–orbit coupling mixes them, which can brighten a weak or forbidden transition, though not one that parity forbids, and can shrink the spread between polarisations.", "Spin–orbit coupling, which is left out, widens the least direct gap by 0.05 eV, and may move the onsets by as much.", "The remaining notes are on the crystal's structure and ground state.", "At its size, the gap in r²SCAN is typically 20 to 40% too narrow, by our tests, and can be under half the real one."]}, "run_times": {"this_property": ["HSE06 single point with band energies (12 atoms, 108 k-points, bands at 3 k-points): 18 s on 16 vCPUs (AMD EPYC).", "r²SCAN single point with independent-particle optics (12 atoms, 216 k-points, 98 bands, k·p interpolation between the k-points): 65 s on 4 vCPUs (AMD EPYC).", "r²SCAN single point with independent-particle optics (12 atoms, 216 k-points, 1 k-point for the optics, 31 empty bands): 21 s on 4 vCPUs (AMD EPYC).", "Together these used 11 vCPU-minutes."]}}